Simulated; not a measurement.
{"formula": "Fe3Si", "space_group": "Fm-3m", "property": "plasma frequency and Fermi velocity", "method": {"name": "r²SCAN", "program": "The DFT code and BoltzTraP2 26.3.1", "known_error": "In our tests on 28 metals, its plasma frequencies missed the measured ones by 13% in the median and were mostly too high, most of all in the magnets Fe and FeSn, at 1.7 and 2.6 times the measured."}, "notes": ["BoltzTraP2 interpolated the bands from 405 irreducible k-points. The sums over the Fermi surface are at 300 K, without spin–orbit coupling. The plasma frequency is Drude's, unscreened. All electrons are taken to have one mean free path λ, which isn't calculated. Correlations that make electrons heavier are left out.", "These are the figures of the magnetic order that is given, and can change much with that order.", "The remaining notes are on the crystal's structure and ground state.", "A real form can lie above another if it is made at high pressure or temperature. DFT can also misrank two forms, as r²SCAN puts rutile above anatase, and hcp Co above bcc.", "r²SCAN puts the magnetic metals Cr, Fe and Co too low in energy beside many of their compounds, so one that has been made can seem unstable, most of all where that element is among its competing phases.", "r²SCAN can give a metal moments that are too large, or that the real one lacks, and can choose the wrong order."], "values": {"plasma_frequency_eV": 6.29, "rms_fermi_velocity_1e5_m_per_s": 4.94, "resistivity_times_mean_free_path_1e-16_ohm_m2": 7.02, "spin_polarisation_of_current_percent": 53}, "structure": {"cell": {"a": 5.621}, "sites": [["Fe", "4a", 0, 0, 0], ["Fe", "8c", 0.25, 0.25, 0.25], ["Si", "4b", 0.5, 0.5, 0.5]], "relaxed_in": "r²SCAN", "starting_structure": "a calculated one from the Open Quantum Materials Database"}, "ground_state": {"method": "r²SCAN", "program": "dft", "energy_above_hull_meV_per_atom": 15, "magnetic_order": "ferromagnetic"}, "notes_on_the_results": {"notes": ["The mean plasma frequency is 5.51 eV for the majority spin and 3.04 eV for the minority spin, which add in squares. In these sums the two spins have 0.21 and 0.48 states per eV and atom, with root-mean-square velocities of 7.89 and 2.85 × 10⁵ m/s. With one relaxation time, the current's spin polarisation is 53%, in favour of the majority spin.", "The remaining notes are on the crystal's structure and ground state.", "The crystal's relaxation began in space group I4/mmm with 4 atoms in the primitive cell, and ended within 0.03 Å of the higher symmetry of space group Fm-3m.", "The crystal lies 15 meV per atom above another structure of this formula, one from our own calculations in space group Pm-3n."]}, "run_times": {"this_property": ["r²SCAN single point with band energies, 3 runs (4 atoms, 17×17×17 k-mesh, spin-polarised): from 9 s (bands at 320 k-points) to 20 s (bands at 405 k-points) on 16 vCPUs, summing to 45 s.", "BoltzTraP2, band interpolation and Boltzmann transport, 2 runs (4 atoms, 6 bands): 18 s (163 irreducible k-points) and 19 s (405 irreducible k-points) on 4 vCPUs (Intel Xeon).", "Together these used 14 vCPU-minutes."]}}